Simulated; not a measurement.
{"formula": "Ca2NiPt3Al4", "space_group": "P-4m2", "property": "Bader charges", "method": {"name": "r²SCAN, with Bader's analysis of the density", "program": "our DFT code", "known_error": "In our tests on over 100 crystals, our DFT code's and VASP's mean charges of an element differed by 0.01 e in the median, and by about 0.3 e at most, in perchlorates, where our DFT code's match a calculation with all the electrons."}, "notes": ["Sites are numbered by element in the order of the structure's list, and are given only where an element's atoms differ by 0.05 e or more.", "A Bader charge is not an oxidation state: in a salt it's usually smaller, and in an alloy it also counts how the atoms share the space.", "Our own script averages the atoms' charges, and gives any maximum of the density on a bond between two like atoms of a non-metal or metalloid to those atoms.", "Electrons between the atoms, as in an electride, count as an atom's unless the density has a maximum there.", "The values leave out spin–orbit coupling."], "values": {"mean_charges_e": {"Ca": 1.44, "Ni": -1.07, "Pt": -3.01, "Al": 1.8}, "charges_of_unlike_sites_e": {"Pt1": -2.54, "Pt2": -3.24, "Al1": 1.87, "Al2": 1.87, "Al3": 1.74}, "mean_basin_volumes_Å3": {"Ca": 13.4, "Ni": 19.9, "Pt": 34.9, "Al": 7.7}}, "structure": {"cell": {"a": 4.213, "c": 10.26}, "sites": [["Ca", "2g", 0, 0.5, 0.2419], ["Ni", "1a", 0, 0, 0], ["Pt", "1b", 0.5, 0.5, 0], ["Pt", "2g", 0, 0.5, 0.6365], ["Al", "1c", 0.5, 0.5, 0.5], ["Al", "1d", 0, 0, 0.5], ["Al", "2g", 0, 0.5, 0.88]], "relaxed_in": "r²SCAN", "starting_structure": "a calculated one from the Alexandria database"}, "ground_state": {"method": "r²SCAN", "program": "our DFT code", "energy_above_hull_meV_per_atom": 45, "magnetic_order": "none"}, "run_times": {"this_property": ["Our DFT code, r²SCAN single point with Bader charges (10 atoms, 486 k-points): 53 s on 4 vCPUs (AMD EPYC)."]}}